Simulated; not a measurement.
{"formula": "In7Cl9", "space_group": "Pa-3", "property": "relaxed structure and formation energy", "method": {"name": "r²SCAN+rVV10", "program": "dft"}, "notes": ["A learned potential took the relaxation's first steps, and DFT finished it. No distortion of lower symmetry was looked for, except any that an order of spins or orbitals brings, so the crystal may be unstable against one.", "The hull is built from a list of measured and predicted phases of these elements, in the same method. Most of those were relaxed by a learned potential and then loosely by DFT, which in a few left the potential's cell as it was.", "A label such as In1 counts that element's sites, in the structure's order.", "The formation energy is relative to fcc In and Cl₂ molecules.", "Our list of phases has no other structure of this formula, so none was compared.", "The gap of a halide in r²SCAN+rVV10 is typically 25 to 35% too narrow, by our tests."], "structure": {"cell": {"a": 12.049}, "sites": [["In", "4a", 0, 0, 0], ["In", "24d", 0.0712, 0.1737, 0.6817], ["Cl", "4b", 0.5, 0.5, 0.5], ["Cl", "8c", 0.3332, 0.3332, 0.3332], ["Cl", "24d", 0.0457, 0.5515, 0.3016]], "relaxed_in": "r²SCAN+rVV10", "before_relaxation": {"source": "a calculated one from the Materials Project", "space_group": "Pa-3", "cell": {"a": 12.232}, "sites": [["In", "4a", 0, 0, 0], ["In", "24d", 0.0683, 0.1724, 0.6819], ["Cl", "4b", 0.5, 0.5, 0.5], ["Cl", "8c", 0.334, 0.334, 0.334], ["Cl", "24d", 0.0444, 0.5501, 0.3036]]}}, "values": {"formation_energy_eV_per_atom": -1.137, "energy_above_hull_meV_per_atom": 0, "cohesive_energy_eV_per_atom": 3.03, "band_gap_eV": 2.19, "gap_is_direct": true, "least_direct_gap_eV": 2.19, "density_g_per_cm3": 4.26, "volume_Å3_per_atom": 27.33, "magnetic_order": "none", "dimensions_of_bonding": 3, "is_polar": false, "nearest_neighbours_Å": {"In–Cl": 2.53}, "neighbours": {"In1": "6 Cl at 2.53 Å [InCl₆ octahedron]", "In2": "5 Cl at 2.88 to 3.31 Å [3 more Cl at 3.54 to 3.65 Å]", "Cl1": "6 In at 3.15 Å", "Cl2": "3 In at 2.88 Å", "Cl3": "4 In (1 at 2.53 and 3 at 3.09 to 3.31 Å)"}, "shortest_distances_of_other_pairs_Å": {"In–In": 3.77}, "lowest_mixture_of_other_formulas": [{"formula": "In2Cl3", "space_group": "Pnma", "share_of_atoms": 0.625, "formation_energy_eV_per_atom": -1.193, "structure_is_from": "the Materials Project"}, {"formula": "InCl", "space_group": "P2_13", "share_of_atoms": 0.375, "formation_energy_eV_per_atom": -1.008, "structure_is_from": "the Materials Project"}], "energy_above_that_mixture_meV_per_atom": -13}, "notes_on_the_results": {"notes": ["Through its 6 Cl, In1 shares edges with 6 In, and corners with 6 In (In–Cl–In 107°). Through its 5 Cl, In2 shares faces with 2 In, an edge with 1 In, and corners with 8 In (In–Cl–In 90 to 180°).", "The relaxed crystal is itself among the listed phases, one from the Materials Project, and the Materials Project or the COD lists a sample in its space group.", "No moments survive from a start with parallel spins.", "The band gap is direct, at Γ."], "on_the_method": {"known_error": "On compounds with a large volume per atom in our tests, it missed measured formation enthalpies by 0.06 eV per atom and volumes by 1.7% on average. Its competing phases and elements may have used any of our builds. Put on one zero, their energies agreed within 0.13 meV per atom in nine of ten, but about one magnetic run in fifty ended in another state."}}, "run_times": {"relaxation_and_ground_state": ["The learned potential PET-MAD, first guess at the structure, which DFT may not use (64 atoms): 15 s on 4 vCPUs (Intel Xeon).", "r²SCAN+rVV10 single point (64 atoms, 2×2×2 k-mesh, spin-polarised): 4.7 min on 4 vCPUs (AMD EPYC 7R43).", "r²SCAN+rVV10 relaxation, 2 runs (64 atoms): 41 s (3×3×3 k-mesh, 2 steps) and 57 s (2×2×2 k-mesh, 7 steps) on 16 vCPUs (Intel Xeon).", "r²SCAN+rVV10 single point with band energies (64 atoms, 2×2×2 k-mesh, bands at 6 k-points): 24 s on 16 vCPUs (AMD EPYC).", "r²SCAN+rVV10 single point with band energies (64 atoms, 2×2×2 k-mesh, bands at 2 k-points): 42 s on 4 vCPUs (AMD EPYC).", "Together these used 55 vCPU-minutes."]}}